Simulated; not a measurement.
{"formula": "ZrNi4B", "space_group": "P6/mmm", "property": "optical response and colour of a metal", "method": {"name": "r²SCAN", "program": "dft", "known_error": "In our tests on 21 metals, its reflectance near 633 nm missed the measured one by 4 percentage points in the median, but by 19 to 28 in copper, TiN and AuAl₂, and in an earlier test by 38 in VN."}, "notes": ["The spectrum is that of independent particles, without local fields or spin–orbit coupling. The free electrons' damping isn't calculated, but taken as 0.1 eV. The transitions between bands are smeared by 0.1 eV, and their lifetimes, which would smooth peaks and dips, are left out.", "A reflectance is a flat surface's at normal incidence, and the colour is that of its mirror reflection in daylight. They and ε are means over polarisations. The film is free-standing and has that mean ε, and the sunlight is AM1.5G. The sphere is far smaller than the wavelength, and a value for a range is a mean over photon energy.", "The lowest plasmon is taken as the first energy at which ε₁ rises through zero with an ε₂ under 2, or under 5 if that zero is sharp. The strongest peak of energy loss can lie far higher. Over 8 eV ε₁ often grazes zero, so the plasmon can be many eV wide, and another zero could have counted. Its energy hasn't been tested against measurement."], "values": {"unscreened_plasma_energy_of_free_electrons_eV": 3.81, "least_unscreened_plasma_energy_over_polarisations_eV": 3.22, "polarisation_of_plasmon_and_onset": "along c", "lowest_plasmon_eV": 9.08, "interband_onset_eV": null, "reflectance_percent": {"450 nm": 58, "550 nm": 63, "633 nm": 64, "650 nm": 64}, "permittivity_at_633_nm": {"ε1": -7.8, "ε2": 23}, "interband_ε2": {"0.5 eV": 96, "0.75 eV": 77, "1 eV": 54, "1.25 eV": 41, "1.5 eV": 33, "2 eV": 23, "3 eV": 11, "5 eV": 7.1}, "plasmonic_quality_−ε1/ε2_at_633_nm": 0.34, "colour_CIELAB": {"L*": 83, "a*": 0, "b*": 4, "C*": 4}, "sunlight_absorbed_by_an_opaque_piece_percent": 34, "daylight_through_a_10_nm_film_percent": 21, "width_of_hyperbolic_range_eV": 0.0, "absorption_of_a_small_sphere_in_water_um2_per_um3": {"400 to 700 nm": 17, "700 to 1350 nm": 3.5}, "mean_interband_ε2_from_800_to_2500_nm": 58}, "structure": {"cell": {"a": 4.794, "c": 6.913}, "sites": [["Zr", "1a", 0, 0, 0], ["Zr", "1b", 0, 0, 0.5], ["Ni", "2c", "1/3", "2/3", 0], ["Ni", "6i", 0.5, 0, 0.2887], ["B", "2d", "1/3", "2/3", 0.5]], "relaxed_in": "r²SCAN", "starting_structure": "a calculated one from the Alexandria database"}, "ground_state": {"method": "r²SCAN", "program": "dft", "energy_above_hull_meV_per_atom": 31, "magnetic_order": "none"}, "notes_on_the_results": {"notes": ["The free electrons' plasma energy is 3.81 eV (3.2 across c and 4.8 along c). The plasmon is given for light polarised along c, where the crystal conducts best. That polarisation's ε₁ first rises through zero at 7.67 eV, but with an ε₂ of 3.0 that is too damped to count as a plasmon. With such a loss a zero counts only if its width is under a fifth of its energy, and this one's width is 2.22 eV. The lowest zero that is sharp, or has little loss, is the plasmon at 9.08 eV.", "For light polarised along c, the ε₂ of the transitions between bands is already over 1 at 0.3 eV, the lowest energy that is looked at, so no onset is given. A clear window, in which it stays under 1 just above the plasmon, is looked for only where the plasmon lies under 5 eV.", "At 633 nm, depending on the polarisation, it reflects 62% across c and 69% along c, a contrast of 7 points.", "The absorption of a small sphere of it in water has no strong, clear peak between 0.5 and 5 eV, but rises to 71 μm² per μm³ by 5 eV. The sphere's plasmon needs ε₁ near −3.5 and a small ε₂.", "From 0.52 eV to 0.77 eV, ε₁ is negative for one polarisation and positive for another, and that is the widest of several such stretches. But to count as hyperbolic it has to be larger in size than ε₂ in both, and no such range is 0.05 eV wide. Within that stretch it comes nearest at 0.64 eV, where ε is 15 + 76i across c and −83 + 112i along c."]}, "run_times": {"this_property": ["r²SCAN single point with independent-particle optics (12 atoms, 567 k-points, 185 bands, k·p interpolation between the k-points): 2.5 min on 4 vCPUs (AMD EPYC)."]}}